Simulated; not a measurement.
{"formula": "PuC10O2N2H10Cl4", "space_group": "P-1", "property": "magnetic ordering temperature, exchange couplings and magnons", "method": {"name": "r²SCAN+rVV10 fit to collinear orders' energies, with a classical Monte Carlo", "program": "The DFT code and UppASD 6.0.2", "known_error": "Our tests had too few crystals with such spins to give its error."}, "notes": ["These values belong to the calculated collinear order, which may well not be the real one, and another order would have others.", "The couplings are from the energies of collinear orders, with the relaxed crystal held. 14 runs were made, in cells of up to 58 atoms. The k-meshes have 16 to 18 points.", "The Curie–Weiss temperature is much rougher than an ordering temperature, and can have the wrong sign where couplings compete.", "With the same couplings, quantum spins S would have mean-field and Curie–Weiss temperatures (S + 1)/S times as large as these classical ones.", "The remaining notes are on the crystal's structure and ground state.", "A partly filled 5f shell has several states in r²SCAN, and a calculation can end in one that is up to 0.1 eV per atom above the lowest, with another gap and another ranking of the magnetic orders.", "r²SCAN puts the filled 5f levels of plutonium too high and the empty ones too low, so the real gap may be much wider than r²SCAN's.", "With spin–orbit coupling a gap in r²SCAN+rVV10 is usually too narrow, so it needn't be nearer the real one than the gap without.", "r²SCAN+rVV10 can choose the wrong magnetic order, or give one to a crystal that really has none."], "caution": "Some of these results are doubtful; see the notes after them.", "values": {"curie_temperature_K": null}, "structure": {"cell": {"a": 5.352, "b": 8.594, "c": 8.769, "alpha": 71.17, "beta": 71.49, "gamma": 86.93}, "sites": [["N", "2i", 0.3716, 0.2855, 0.2548], ["H", "2i", 0.1349, 0.4707, 0.1729], ["H", "2i", 0.2118, 0.6314, 0.3435], ["H", "2i", 0.2938, 0.7549, 0.4769], ["H", "2i", 0.336, 0.2251, 0.1798], ["H", "2i", 0.3882, 0.895, 0.659], ["Pu", "1a", 0, 0, 0], ["C", "2i", 0.2565, 0.428, 0.2547], ["C", "2i", 0.3023, 0.5145, 0.3515], ["C", "2i", 0.4199, 0.6972, 0.5521], ["C", "2i", 0.4696, 0.4537, 0.4498], ["C", "2i", 0.4716, 0.7793, 0.651], ["O", "2i", 0.3227, 0.9452, 0.9244], ["Cl", "2i", 0.0228, 0.9299, 0.3146], ["Cl", "2i", 0.1538, 0.3075, 0.9467]], "relaxed_in": "r²SCAN+rVV10", "starting_structure": "a measured one from the Crystallography Open Database"}, "ground_state": {"method": "r²SCAN+rVV10", "program": "dft", "energy_above_hull_meV_per_atom": 239, "magnetic_order": "ferromagnetic", "kind_of_order_is_decided_in_this_method": false}, "notes_on_the_results": {"notes": ["The fit is too poor for any of the figures below to be given as a value. Such a misfit comes from couplings of more than two spins, from orbitals that are filled differently in different orders, or from longer couplings than could be fitted.", "They are fitted to E = −Σ J e·e over pairs of unit vectors, so a positive J favours parallel spins. There are 4 couplings, out to 8.8 Å, which take in those of longer bonds. Of the couplings, 2 are too small to tell from none, and taken as none. The fit misses the energies by 0.00 meV per spin, where those energies span 0.04 meV per spin. The spins are Pu 2.0 μB, by the orders' net moments. Spin–orbit coupling is left out, and the functional describes the f moments of Pu badly, so what follows may be far from the truth.", "The chief couplings in meV, each with the first atom's number of such neighbours: Pu–Pu +0.01 (2 at 5.35 Å), +0.01 (2 at 8.77 Å).", "All of one atom's couplings add up to: Pu +0.04 meV.", "In the model this order is stable against every small turn, so no spiral, canting or other order lies lower.", "In a classical Monte Carlo (UppASD) it orders at 0.06 K, against 0.14 K in mean field. In one direction its order has next to no stiffness, since its layers or chains are hardly coupled or since couplings cancel, and a lone layer or chain of such spins never quite orders. So the Monte Carlo's figure is only an estimate: the temperature at which the order spreads across the finite sample that was simulated, or across one of its layers. Whether and where the real crystal orders would depend on its anisotropy and on quantum fluctuations, which are left out. The Curie–Weiss temperature is +0.14 K for these classical spins.", "Magnons, by UppASD's linear spin-wave theory without anisotropy: their band is 0.07 meV wide, and the long waves depend too much on distant couplings to be settled.", "The remaining notes are on the crystal's structure and ground state.", "The ground state's moments on plutonium are the spins alone, without the orbital moments that spin–orbit coupling brings. The real moments on plutonium, and their order, may be quite different, or they may vanish.", "The magnetic order is undecided, since the lowest states are too close to rank with confidence."]}, "run_times": {"this_property": ["r²SCAN+rVV10 single point, 14 runs (58 atoms, spin-polarised): from 57 s to 2.5 min (both of those: 18 k-points) on 16 vCPUs, summing to 20 min.", "UppASD, classical Heisenberg Monte Carlo temperature scan with the model's ground state and spin waves (1 spin and 2 couplings per cell, supercells of some thousands of spins): 60 s on 16 vCPUs (AMD EPYC).", "Together these used 5.6 vCPU-hours."]}}